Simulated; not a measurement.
{"formula": "Rb3NpO4", "space_group": "P2/c", "property": "refractive index and optical absorption", "method": {"name": "r²SCAN by independent particles, moved to HSE06's gap, without excitons, local fields, phonons or spin–orbit coupling", "program": "dft", "known_error": "We have no test on magnets, and in our tests on 54 other crystals with direct gaps over 1.2 eV, it missed the refractive index measured below the gap by 3% on average."}, "notes": ["Spin–orbit coupling, which is left out, splits a partly filled f shell, and may change the gap and this spectrum markedly.", "The onsets share the error of HSE06's gap. We have no test on such magnets, and in our tests on four magnetic dioxides of actinides HSE06 missed the measured gap by 0.3 eV on average.", "Coordinates of k are in the reciprocal axes of the conventional cell.", "The remaining notes are on the crystal's structure and ground state.", "A partly filled 5f shell has several states in r²SCAN, and a calculation can end in one that is up to 0.1 eV per atom above the lowest, with another gap and another ranking of the magnetic orders.", "The ground state's moments on neptunium are the spins alone, without the orbital moments that spin–orbit coupling brings. The real moments on neptunium, and their order, may be quite different, or they may vanish.", "r²SCAN puts the filled 5f levels of neptunium too high and the empty ones too low, so the real gap may be much wider than r²SCAN's, as it was by 1.5 to 2 eV in our tests of three dioxides.", "r²SCAN can choose the wrong magnetic order, or give one to a crystal that really has none."], "caution": "Some of these results are doubtful; see the notes after them.", "values": {"refractive_index_at_long_wavelengths": 1.8, "electronic_permittivity": 3.25, "refractive_index_at_589_nm": 1.84, "refractive_index_at_589_nm_by_polarisation": {"at 10° from a": 1.77, "along b": 1.86, "at 29° from c": 1.9}, "birefringence_at_long_wavelengths": 0.114, "birefringence_at_589_nm": 0.132, "abbe_number": 22, "onset_of_direct_absorption_at_1_per_μm_eV": 3.05, "onset_above_band_gap_eV": 0.02, "onset_of_direct_absorption_at_10_per_μm_eV": 3.54, "direct_absorption_at_589_nm_per_μm": 0, "efficiency_of_an_ideal_solar_cell_0.5_μm_thick_by_direct_absorption_percent": 3.5}, "structure": {"cell": {"a": 6.869, "b": 7.744, "c": 6.37, "beta": 108.97}, "sites": [["Rb", "2e", 0, 0.1168, 0.25], ["Rb", "2e", 0, 0.6387, 0.25], ["Rb", "2f", 0.5, 0.388, 0.25], ["Np", "2f", 0.5, 0.8926, 0.25], ["O", "4g", 0.3018, 0.2936, 0.5742], ["O", "4g", 0.3268, 0.084, 0.017]], "relaxed_in": "r²SCAN", "starting_structure": "a calculated one from the Alexandria database"}, "ground_state": {"method": "r²SCAN", "program": "dft", "energy_above_hull_meV_per_atom": 0, "magnetic_order": "ferromagnetic", "kind_of_order_is_decided_in_this_method": false}, "notes_on_the_results": {"notes": ["Every transition is moved up by 1.85 eV, which makes the least direct gap 3.03 eV, as in HSE06. That is also its band gap.", "The transition across r²SCAN's least direct gap, at a point near k = (0.25, 0, −0.07), is forbidden or nearly so: its Kane energy 2|p|²/m is under 0.01 eV. No transition at that point up to 3.0 eV higher has a mean Kane energy of 1 eV.", "Some polarisation reaches 1 per μm at 3.03 eV, and at 3.51 eV all of them do, a spread of 0.49 eV. The first polarisation lies at 13° from c and the last nearly perpendicular to the bc plane, 74° apart. In between, the strongest absorption falls back to 1.4 per μm, at 3.39 eV.", "Up to 10 eV, the mean ε₂, smoothed by 0.1 eV, has peaks of 0.81 at 3.6 eV, 3.3 at 7.7 eV, 3.0 at 8.4 eV and 1.9 at 9.5 eV.", "Sunlight (AM1.5G) offers 1.7 mA/cm² above the band gap of 3.03 eV, of which a film 500 nm thick on a mirror, with no reflection at its front, absorbs 1.4. With only the radiative loss of a perfect absorber with that gap, a film's efficiency would be 3.5%. That is as uncertain as the absorption near the edge.", "The shift exceeds the gap that it corrects, so the strength of the absorption near the edge is uncertain. Where that absorption is strong, the index is uncertain too, even at long wavelengths. In a magnet one shift for all transitions is crude, and those within an ion's own shell, which colour many such crystals, are missing. With Np, spin–orbit coupling could lower the edge by anything from almost nothing to about 1.2 eV, and no value from this spectrum is corrected for that. If p, d or f levels of Np form a band edge, spin–orbit coupling mixes them, which can brighten a weak or forbidden transition, though not one that parity forbids, and can shrink the spread between polarisations. r²SCAN misplaces the f levels of Np, so the transitions from or to them are unreliable.", "The remaining notes are on the crystal's structure and ground state.", "The magnetic order is undecided, since the lowest states are too close to rank with confidence."]}, "run_times": {"this_property": ["HSE06 single point with band energies, with its SCF unconverged, 2 runs (16 atoms, 24 k-points, bands at 8 k-points, spin-polarised): 2.1 to 3.1 min each on 16 vCPUs (Intel Xeon).", "PBEsol+U single point, 2 runs (16 atoms, 8 k-points, spin-polarised): 22 to 25 s each on 4 vCPUs (Intel Xeon).", "PBEsol+U search for the lowest filling of the orbitals (16 atoms, 8 k-points, spin-polarised, light settings): 33 s on 4 vCPUs (AMD EPYC).", "HSE06 single point with band energies (16 atoms, 24 k-points, bands at 8 k-points, spin-polarised): 5.3 min on 16 vCPUs (Intel Xeon).", "r²SCAN single point with independent-particle optics, 2 runs (16 atoms, 120 k-points, spin-polarised): 75 s (1 k-point for the optics, 47 empty bands) and 11 min (86 empty bands, k·p interpolation between the k-points) on 16 vCPUs (Intel Xeon).", "Together these used 6.1 vCPU-hours."]}}